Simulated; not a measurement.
{"formula": "Mn2Au", "space_group": "I4/mmm", "property": "plasma frequency and Fermi velocity", "method": {"name": "r²SCAN", "program": "The DFT code and BoltzTraP2 26.3.1", "known_error": "In our tests on 28 metals, its plasma frequencies missed the measured ones by 13% in the median and were mostly too high, most of all in the magnets Fe and FeSn, at 1.7 and 2.6 times the measured."}, "notes": ["BoltzTraP2 interpolated the bands from 387 irreducible k-points. The sums over the Fermi surface are at 300 K, without spin–orbit coupling. The plasma frequency is Drude's, unscreened. All electrons are taken to have one mean free path λ, which isn't calculated. Correlations that make electrons heavier are left out.", "These are the figures of the magnetic order that is given, and can change much with that order.", "The remaining notes are on the crystal's structure and ground state.", "r²SCAN can give a metal moments that are too large, or that the real one lacks, and can choose the wrong order.", "r²SCAN's large moments on Mn made several metals' volumes over 5% too large in our tests."], "structure": {"cell": {"a": 3.324, "c": 8.479}, "sites": [["Mn", "4e", 0, 0, 0.3316], ["Au", "2a", 0, 0, 0]], "relaxed_in": "r²SCAN", "starting_structure": "a measured one from the Crystallography Open Database"}, "values": {"plasma_frequency_eV": 4.41, "rms_fermi_velocity_1e5_m_per_s": 6.92, "resistivity_times_mean_free_path_1e-16_ohm_m2": 18.3, "lowest_plasma_frequency_eV": 2.13, "highest_plasma_frequency_eV": 5.18, "resistivity_times_mean_free_path_along_best_axis_1e-16_ohm_m2": 13.4, "resistivity_times_mean_free_path_along_worst_axis_1e-16_ohm_m2": 70.0}, "ground_state": {"method": "r²SCAN", "program": "dft", "energy_above_hull_meV_per_atom": 0, "magnetic_order": "antiferromagnetic"}, "notes_on_the_results": {"notes": ["The plasma frequency is 5.18 eV in the ab plane and 2.13 along c, with a root mean square of 4.41.", "The resistivity times λ is 13.4 × 10⁻¹⁶ Ω m² in the ab plane and 70.0 along c, with a harmonic mean of 18.3."]}, "run_times": {"this_property": ["r²SCAN single point with band energies, 2 runs (3 atoms, 4,608 k-points, spin-polarised): 33 s (bands at 153 k-points) and 38 s (bands at 320 k-points) on 4 vCPUs (AMD EPYC).", "r²SCAN single point with band energies (3 atoms, 4,608 k-points, bands at 387 k-points, spin-polarised): 16 s on 16 vCPUs (AMD EPYC).", "BoltzTraP2, band interpolation and Boltzmann transport, 2 runs (3 atoms, 4 bands): 10 s (387 irreducible k-points) and 13 s (153 irreducible k-points) on 4 vCPUs (Intel Xeon).", "Together these used 11 vCPU-minutes."]}}